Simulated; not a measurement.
{"formula": "Mg6In5Ge", "space_group": "P2/m", "property": "relaxed structure and formation energy", "method": {"name": "r²SCAN", "program": "dft", "known_error": "On alloys and other crystals with few anions or none in our tests, it missed measured formation enthalpies by 0.05 eV per atom and volumes by 1.5% on average. Its competing phases and elements may have used any of our builds. Put on one zero, their energies agreed within 0.13 meV per atom in nine of ten, but about one magnetic run in fifty ended in another state."}, "notes": ["A learned potential took the relaxation's first steps, and DFT finished it. No distortion of lower symmetry was looked for, except any that an order of spins or orbitals brings, so the crystal may be unstable against one.", "The hull is built from a list of measured and predicted phases of these elements, in the same method. Most of those were relaxed by a learned potential and then loosely by DFT, which in a few left the potential's cell as it was.", "The states at the Fermi level are averaged over about 0.1 eV.", "A label such as Mg1 counts that element's sites, in the structure's order.", "Our list of phases has no other structure of this formula, so none was compared."], "values": {"formation_energy_eV_per_atom": -0.11, "energy_above_hull_meV_per_atom": 72, "cohesive_energy_eV_per_atom": 2.29, "band_gap_eV": 0.0, "states_at_fermi_level_per_eV_per_atom": 0.35, "unenhanced_sommerfeld_coefficient_mJ_per_K2_per_mol_of_atoms": 0.82, "density_g_per_cm3": 4.97, "volume_Å3_per_atom": 22.06, "magnetic_order": "none", "dimensions_of_bonding": 3, "is_polar": false, "nearest_neighbours_Å": {"Mg–Ge": 3.04, "Mg–In": 3.07}, "neighbours": {"Mg1": "2 Ge at 3.09 Å, 6 In (2 at 3.10 and 4 at 3.14 Å) and 4 Mg (1 at 3.14, 2 at 3.17 and 1 at 3.34 Å)", "Mg2": "1 Ge at 3.04 Å, 7 In at 3.07 to 3.19 Å and 4 Mg at 3.17 to 3.30 Å", "In1": "8 Mg (4 at 3.07 and 4 at 3.14 Å), 2 In at 3.21 Å and 2 Ge at 3.24 Å [cuboctahedron]", "In2": "8 Mg at 3.12 to 3.19 Å and 4 In (1 at 3.16, 1 at 3.21 and 2 at 3.24 Å) [cuboctahedron]", "In3": "8 Mg at 3.08 to 3.16 Å, 3 In (1 at 3.16 and 2 at 3.24 Å) and 1 Ge at 3.22 Å [cuboctahedron]", "Ge": "8 Mg (4 at 3.04 and 4 at 3.09 Å) and 4 In (2 at 3.22 and 2 at 3.24 Å) [cuboctahedron]"}, "lowest_mixture_of_other_formulas": [{"formula": "Mg3In4", "space_group": "Cmmm", "share_of_atoms": 0.583, "formation_energy_eV_per_atom": -0.123, "structure_is_by_analogy": true}, {"formula": "Mg2Ge", "space_group": "Fm-3m", "share_of_atoms": 0.25, "formation_energy_eV_per_atom": -0.351, "structure_is_from": "the Materials Project"}, {"formula": "MgIn", "space_group": "P4/mmm", "share_of_atoms": 0.167, "formation_energy_eV_per_atom": -0.136, "structure_is_from": "the Materials Project"}], "energy_above_that_mixture_meV_per_atom": 72}, "structure": {"cell": {"a": 5.329, "b": 6.484, "c": 7.675, "beta": 93.27}, "sites": [["Mg", "2i", 0, 0.2576, 0], ["Mg", "4o", 0.3418, 0.2548, 0.675], ["In", "1d", 0.5, 0, 0], ["In", "2m", 0.1633, 0, 0.3344], ["In", "2n", 0.1635, 0.5, 0.3349], ["Ge", "1e", 0.5, 0.5, 0]], "relaxed_in": "r²SCAN", "before_relaxation": {"source": "a calculated one from the Alexandria database", "space_group": "P2/m", "cell": {"a": 5.34, "b": 6.723, "c": 7.637, "beta": 92.99}, "sites": [["Mg", "2i", 0, 0.2602, 0], ["Mg", "4o", 0.3421, 0.2559, 0.6757], ["In", "1d", 0.5, 0, 0], ["In", "2m", 0.163, 0, 0.3325], ["In", "2n", 0.166, 0.5, 0.332], ["Ge", "1e", 0.5, 0.5, 0]]}}, "notes_on_the_results": {"notes": ["The formation energy is relative to hcp Mg, tetragonal In and diamond Ge.", "No moments survive from a start with parallel spins."]}, "run_times": {"relaxation_and_ground_state": ["The learned potential PET-MAD, first guess at the structure, which DFT may not use (12 atoms): 17 s on 4 vCPUs (AMD EPYC).", "r²SCAN single point, 2 runs (12 atoms): 14 s (120 k-points, light settings) and 20 s (36 k-points, spin-polarised) on 4 vCPUs (AMD EPYC).", "r²SCAN single point, 2 runs (12 atoms): 8 s (120 k-points, spin-polarised, light settings) and 11 s (320 k-points) on 16 vCPUs (AMD EPYC).", "r²SCAN relaxation, 2 runs (12 atoms, 5 steps): 14 s (144 k-points) and 20 s (320 k-points) on 16 vCPUs (AMD EPYC).", "r²SCAN single point with band energies (12 atoms, 180 k-points, bands at 256 k-points): 16 s on 16 vCPUs (AMD EPYC).", "Together these used 22 vCPU-minutes."]}}